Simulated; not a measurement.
{"formula": "Ba2ZnSb2", "space_group": "Cmc2_1", "property": "lattice thermal conductivity", "of": {"temperature_K": 600}, "method": {"name": "the phonons' Boltzmann equation with three-phonon, four-phonon and isotope scattering, and wave-like tunnelling between branches, on forces from r²SCAN+rVV10", "program": "The DFT code, phono3py 4.13 and FourPhonon 1.3, with our own scripts for the force constants", "known_error": "In our tests near 300 K, some in PBEsol, crystals that were too anharmonic for this method or had imaginary modes came out at 0.3 to 4 times the measured value."}, "notes": ["The crystal is taken as perfectly ordered, and any mixing of its elements on one kind of site, as in a solid solution, would usually lower the conductivity, and greatly if their masses differ widely.", "An element's sites are numbered in the order in which the structure lists them.", "Wavevectors q are in the reciprocal axes of the conventional cell. After ≡ comes the shortest equivalent one.", "The values leave out spin–orbit coupling.", "The remaining notes are on the crystal's structure and ground state.", "Without spin–orbit coupling, a narrow gap in r²SCAN+rVV10 of a compound of Sb, Te, Hg or Tl can be too wide as well as too narrow.", "With spin–orbit coupling a gap in r²SCAN+rVV10 is usually too narrow, so it needn't be nearer the real one than the gap without."], "caution": "Some of these results are doubtful; see the notes after them.", "values": {"conductivity_W_per_m_K": null}, "structure": {"cell": {"a": 4.772, "b": 17.942, "c": 8.403}, "sites": [["Ba", "4a", 0, 0.0328, 0], ["Ba", "4a", 0, 0.2096, 0.3168], ["Zn", "4a", 0, 0.4134, 0.1423], ["Sb", "4a", 0, 0.1607, 0.7083], ["Sb", "4a", 0, 0.4373, 0.7944]], "relaxed_in": "r²SCAN+rVV10", "starting_structure": "a calculated one from the Alexandria database"}, "ground_state": {"method": "r²SCAN+rVV10", "program": "dft", "energy_above_hull_meV_per_atom": 61, "magnetic_order": "none"}, "notes_on_the_results": {"notes": ["The conductivity isn't settled, since at 600 K the calculated widths of its phonons are on average 10.9% of their frequencies, and we trust this perturbation theory only up to 8%. The fitted force constants give no imaginary phonon.", "The solution itself came to 0.48 W/(m K), as a mean over directions. That and the figures below may be far off, and count as no values. In our tests, crystals that were too anharmonic mostly came out at 0.4 to 0.9 times their measured conductivities, but CuI at 4 times. The force constants were fitted to the forces in 142 randomly displaced supercells, with Born charges found by perturbation theory with r²SCAN.", "By direction, the solution came to 0.65 W/(m K) along a, 0.33 along b and 0.46 along c.", "The heat capacity is 1.15 MJ/(m³ K). In displacements as large as classical thermal motion's, the cubic forces are 28% of the harmonic ones. The strongest bonds set that figure, which says little of a loosely held atom. Over all the modes, most of which carry little heat, the phonons' widths are on average 10.9% of their frequencies. Four-phonon collisions make 15% of the scattering of those that carry the heat.", "Half of the heat is carried by phonons below 29 cm⁻¹, and nine tenths below 84, in a spectrum that reaches 162. Half is carried by free paths of over 8.3 nm, in modes that hold 0.79% of the heat capacity. Half is carried by phonons that are faster than 1.6 km/s, and half by those that live longer than 4.1 ps. These medians follow whichever modes still carry the heat, so more scattering can raise them.", "By frequency, in steps of 20 cm⁻¹ from zero, the shares of the heat are 29, 42, 12, 5, 6 and 3%, with 3% above 120. By branch, counted from the lowest at each wavevector, the first 6 carry 26, 28, 25, 2, 1 and 1%, and the other 24 together 17%.", "These are the 8 modes with the largest shares of the heat on this mesh of 810 wavevectors, each with its number of equivalent wavevectors, its frequency, speed and lifetime, and their joint share: branch 3 at q = (1/15, 0, 0), ×2, 16 cm⁻¹, 3.5 km/s, 20 ps, 3.5%; branch 3 at q = (1/15, 0, 1/9), ×4, 22 cm⁻¹, 3.4 km/s, 10 ps, 3.0%; branch 3 at q = (1/15, 1/3, 1/9), ×8, 30 cm⁻¹, 3.2 km/s, 4.7 ps, 2.6%; branch 1 at q = (1/15, 0, 0), ×2, 10 cm⁻¹, 2.1 km/s, 36 ps, 2.4%; branch 2 at q = (0, 0, 1/9), ×2, 10 cm⁻¹, 2.1 km/s, 35 ps, 2.2%; branch 3 at q = (0, 0, 1/9), ×2, 13 cm⁻¹, 2.8 km/s, 18 ps, 1.9%; branch 2 at q = (1/15, 1/3, 0), ×4, 14 cm⁻¹, 1.8 km/s, 18 ps, 1.9%; branch 2 at q = (0, 1/3, 1/9), ×4, 17 cm⁻¹, 2.1 km/s, 9.9 ps, 1.5%. The modes nearest Γ also stand for the longer waves that the mesh misses, so their shares, and those of the lowest frequencies, depend on the mesh. The four-phonon rates are sampled at random, so the lifetime and share of a mode that is scattered mostly that way can be far off.", "It would be 14% higher without four-phonon scattering, the same with one isotope of each element, and the same by relaxation times, which treat every collision as resisting the flow. Tunnelling between modes gives 35% of it, or 0.17 W/(m K), which is left out of the shares of the heat above. Our own correction for the longest sound waves, which phono3py's mesh samples poorly, gives 8% of the conductivity. In grains of 100 nm, whose walls scatter every phonon, it is 0.44 W/(m K), or 92% as much. That includes 0.17 W/(m K) of tunnelling, which was calculated again with the walls' scattering added to the modes' widths. Of the heat in those grains, tunnelling aside, half is carried below 31 cm⁻¹ and nine tenths below 89, and the lowest three branches carry 76%. With tunnelling, the conductivity within such a grain is 0.58 W/(m K) along a, 0.31 along b and 0.42 along c. Tunnelling isn't calculated again for the mean values without four-phonon scattering and with one isotope of each element, but is held at 0.17 W/(m K).", "By the fitted force constants, the lowest optical mode at Γ is 49 cm⁻¹, moving the atoms mostly along a, with 55% of its kinetic energy on Ba (55% on Ba2) and 37% on Sb (34% on Sb1); and the lowest mode of the waves that double the cell, at the zone-boundary point q = (1, 0, 0) ≡ (0, 1, 0), is 23 cm⁻¹, moving the atoms mostly along c, with 45% of its kinetic energy on Sb (32% on Sb2 and 13% on Sb1), 39% on Ba (31% on Ba1) and 16% on Zn. Under 40 cm⁻¹ the fit can be off by tens of cm⁻¹, and can hide a weak instability. A mode can be low because its atoms are heavy, so these shares needn't show which atom is held most loosely.", "At 600 K its phonons are strongly damped. Heat then also shifts their frequencies, which is left out, and can change the value by a third or more.", "A separate calculation of its harmonic spectrum, by frozen waves, found no imaginary mode at its own wavevectors.", "The remaining notes are on the crystal's structure and ground state.", "The crystal lies 61 meV per atom above another structure of this formula, a measured one (COD 4315626) in space group Ibam."]}, "run_times": {"this_property": ["Drawing of randomly displaced supercells: 1 s on 4 vCPUs (Intel Xeon).", "r²SCAN+rVV10 single point, 146 runs: from 6 s (30 atoms, 2×2×2 k-mesh) to 39 s (50 atoms, 2×2×2 k-mesh) on 16 vCPUs, summing to 33 min.", "r²SCAN DFPT permittivity and Born charges with their ground state (10 atoms, 144 k-points, further k-points of its own for the field's response): 72 s on 16 vCPUs (AMD EPYC).", "phono3py and FourPhonon, phonon Boltzmann transport with three-phonon scattering and randomly sampled four-phonon processes, after a fit of force constants to given forces (10 atoms, 810 three-phonon q-points): 4.7 min on 16 vCPUs (AMD EPYC).", "Together these used 10 vCPU-hours."]}}